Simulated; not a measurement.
{"formula": "Tl3Sr2CeSe6", "space_group": "C2/m", "property": "electric field gradients and quadrupole couplings", "method": {"name": "r²SCAN+rVV10", "program": "dft", "known_error": "In our tests on 74 crystals, 83 quadrupole couplings of various elements lay typically 10% from the measured ones, and within 25% four times in five, though small ones can be far off."}, "notes": ["The gradients are for atoms at rest. Vzz is the tensor's principal value of largest size. A coupling is the size of eQVzz/h, for the isotope's tabulated quadrupole moment Q (Stone, IAEA, INDC(NDS)-0833, 2021). A site's number counts its element's sites in the structure's order.", "Spin–orbit coupling is left out, which can move the gradients at and beside Tl and Ce. In our tests it moved some heavy elements' by next to nothing, and Bi's in Bi₂Se₃ by over half.", "At Tl1, Tl2, Se1 and Se2, a coarser mesh of k-points may change the gradient by up to a quarter, or by 0.04 × 10²¹ V/m² where it is small.", "We haven't compared a gradient at Tl1 and Tl2 with measurement, so the known error doesn't cover it.", "The remaining notes are on the crystal's structure and ground state.", "r²SCAN leaves the 4f electron of trivalent Ce at the Fermi level, which can make an insulator a metal. A partly filled 4f shell has several states in r²SCAN, and a calculation can end in one that is up to 0.1 eV per atom above the lowest."], "caution": "Some of these results are doubtful; see the notes after them.", "structure": {"cell": {"a": 7.578, "b": 13.095, "c": 7.75, "beta": 109.07}, "sites": [["Tl", "2a", 0, 0, 0], ["Tl", "4g", 0, 0.3302, 0], ["Sr", "4h", 0, 0.1651, 0.5], ["Ce", "2d", 0, 0.5, 0.5], ["Se", "4i", 0.2676, 0, 0.7294], ["Se", "8j", 0.2291, 0.345, 0.7221]], "relaxed_in": "r²SCAN+rVV10", "starting_structure": "a calculated one from the Alexandria database"}, "values": {"sites": {"Tl1": {"Vzz_1e21_V_per_m2": 10.0, "asymmetry": 0.57}, "Tl2": {"Vzz_1e21_V_per_m2": -4.57, "asymmetry": 0.08}, "Sr": {"Vzz_1e21_V_per_m2": 2.32, "asymmetry": 0.19, "Vzz_axis": "at 60° to its shortest bond (to Se)", "isotope": "87Sr", "quadrupole_coupling_size_MHz": 17.1, "highest_NQR_line_MHz": 2.85}, "Ce": {"Vzz_1e21_V_per_m2": null}, "Se1": {"Vzz_1e21_V_per_m2": -4.1, "asymmetry": 0.89}, "Se2": {"Vzz_1e21_V_per_m2": 7.84, "asymmetry": 0.48}}}, "ground_state": {"method": "r²SCAN+rVV10", "program": "dft", "energy_above_hull_meV_per_atom": 66, "magnetic_order": "none"}, "notes_on_the_results": {"notes": ["In 10²¹ V/m², Vzz comes out as +0.96 (asymmetry 0.53) at Ce. That isn't given as a value, since the f shell may be partly filled, and this calculation can't be relied on for which of its orbitals are filled.", "Where the asymmetry is near 1, Vzz's sign and axis say little.", "The remaining notes are on the crystal's structure and ground state.", "The ground state's Fermi level lies about 0.4 eV below a gap of about 0.4 eV, with 1 hole between them for every 12 atoms."]}, "run_times": {"this_property": ["r²SCAN+rVV10 single point with electric field gradients, 2 runs (12 atoms): 62 s (256 k-points) and 99 s (525 k-points) on 16 vCPUs (Intel Xeon)."]}}